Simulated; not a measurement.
{"material": "amorphous C₄₆Si₂₂H₁₈N₁₄ at 2.382 g/cm³", "nominal_atomic_percent": {"C": 46.0, "H": 18.0, "N": 14.0, "Si": 22.0}, "how_its_cells_were_made": "Learned potentials (NEPs) cooled 6 melts of about 113 atoms (starting temperature 3900 to 4000 K) at 8.8 to 35 K/ps, at the stated density. Of several coolings of each, the amorphous one of lowest energy was annealed by the learned potential PET-MAD. The amorphous ones were 6 from NEP89. VASP, in r²SCAN+rVV10 without spin, then relaxed each glass's atoms at 0 K. Springs hindered gas molecules from forming while it was hot. The density is an input. So fast a quench leaves far more dangling bonds than a real film has, and the composition may really crystallise or unmix.", "cell": "Number 5 of 6. One cell's values scatter about the glass's.", "atoms_in_the_cell": {"C": 52, "H": 20, "N": 16, "Si": 25}, "structure": {"method": "A learned potential's quench, last relaxed in r²SCAN+rVV10 by our DFT code.", "cubic_cell_side_angstrom": 10.308, "positions_angstrom": {"C": [[1.64, 4.76, 5.84], [5.36, 3.03, 0.95], [2.62, 6.0, 0.79], [8.93, 4.06, 6.1], [1.34, 6.7, 1.11], [9.52, 7.16, 10.01], [8.0, 5.04, 1.25], [3.02, 9.29, 8.05], [1.31, 6.75, 7.27], [7.61, 9.41, 9.15], [8.38, 3.81, 4.74], [7.25, 4.75, 2.59], [6.83, 7.57, 3.68], [1.5, 4.06, 2.73], [1.97, 8.28, 4.42], [6.86, 0.42, 9.06], [10.24, 0.14, 0.16], [5.65, 2.82, 9.95], [5.37, 7.38, 0.4], [7.34, 6.03, 9.29], [5.95, 5.67, 2.5], [4.76, 5.26, 1.73], [2.08, 5.72, 6.87], [3.33, 0.87, 4.33], [3.57, 6.1, 1.91], [4.38, 7.5, 9.79], [9.45, 10.23, 7.68], [2.07, 7.4, 3.33], [0.53, 6.71, 10.26], [4.48, 7.16, 3.87], [4.29, 3.82, 1.6], [4.38, 8.24, 4.81], [3.35, 6.82, 3.04], [3.21, 6.57, 9.7], [0.76, 1.82, 6.53], [8.05, 4.9, 3.92], [1.65, 1.47, 7.77], [5.71, 6.73, 3.45], [3.15, 8.85, 5.01], [5.72, 9.28, 6.76], [8.8, 6.23, 9.04], [8.7, 9.06, 8.19], [5.79, 6.06, 0.96], [6.67, 8.83, 4.45], [5.6, 8.86, 5.31], [7.05, 5.66, 0.3], [0.13, 7.23, 6.59], [9.2, 4.45, 0.95], [1.05, 7.21, 2.36], [3.18, 0.02, 5.37], [3.62, 0.5, 2.89], [2.49, 0.08, 1.92]], "H": [[5.94, 1.13, 3.56], [1.57, 5.04, 3.16], [4.23, 3.48, 2.65], [6.91, 8.57, 9.26], [0.08, 7.68, 2.51], [6.69, 8.82, 7.02], [5.95, 0.29, 9.67], [3.36, 1.94, 4.56], [1.86, 3.3, 3.43], [8.95, 0.85, 7.98], [9.07, 5.13, 6.27], [2.46, 4.18, 5.4], [7.42, 9.7, 1.9], [1.84, 9.66, 2.41], [4.17, 1.33, 2.43], [7.43, 7.62, 2.76], [1.11, 5.3, 5.04], [2.95, 9.84, 1.09], [6.14, 8.14, 0.46], [4.31, 9.95, 2.92]], "N": [[0.0, 1.83, 2.19], [0.53, 3.93, 8.4], [3.38, 3.88, 8.47], [1.88, 2.62, 0.23], [1.85, 9.1, 8.71], [7.17, 1.83, 6.47], [9.2, 8.13, 4.45], [4.63, 1.59, 7.53], [7.55, 6.66, 6.51], [8.32, 3.14, 8.83], [8.88, 0.7, 4.74], [4.78, 6.51, 7.45], [8.33, 9.88, 2.31], [7.84, 1.97, 1.1], [6.52, 1.96, 3.62], [6.1, 4.15, 7.45]], "Si": [[1.9, 2.98, 8.83], [8.32, 9.56, 4.03], [6.37, 5.88, 7.6], [1.25, 1.2, 1.12], [6.76, 2.83, 2.16], [10.16, 3.53, 2.22], [9.49, 4.42, 9.33], [7.34, 2.09, 9.78], [8.9, 7.31, 7.49], [2.5, 4.03, 1.12], [4.89, 3.13, 8.3], [7.73, 1.99, 4.84], [9.13, 8.92, 10.2], [0.37, 8.48, 5.31], [3.2, 0.65, 7.16], [0.37, 3.55, 6.63], [4.51, 8.21, 7.95], [9.08, 0.88, 1.45], [1.64, 7.34, 8.96], [8.16, 6.72, 4.81], [3.42, 5.56, 8.08], [6.12, 0.72, 7.33], [10.13, 0.39, 5.96], [7.63, 3.31, 7.25], [0.66, 0.15, 8.71]]}}, "density": {"method": "It's an input.", "g_per_cm3": 2.38}, "pressure": {"method": "The static pressure at that density, in r²SCAN+rVV10 by our DFT code.", "known_error": "It was within 1.5 GPa of VASP's in 19 films. It depends on the quench, and isn't a prediction of a deposited film's stress.", "gpa": 0.6}, "thermal_conductivity": {"method": "Calculated by the harmonic theory of Allen and Feldman, in r²SCAN+rVV10 without spin, by our plane-wave PAW DFT code. That relaxed the cell's atoms again at its volume, to 0.003 eV/Å, and found its force constants by perturbation theory, at 500 eV and the k-point (¼, ¼, ¼). They were interpolated to 4×4×4 wavevectors. The long-ranged forces of the Born charges are left out in this cell, where the filled and empty levels at that k-point, which may be a defect's, lie within 0.5 eV, and the levels there are smeared by 0.05 eV. A mode's diffusivity sums its couplings to the others by the heat flux, and we gave that sum's delta function a Gaussian's standard deviation of 2.1 meV, which is four spacings of the lower half of the modes. The modes have Bose–Einstein statistics, and the structure is frozen at every temperature. Anharmonicity, the long free paths of sound waves, any electrons' heat and a film's interfaces are left out.", "known_error": "It failed its check, and can read far too low. For 17 films of silicon nitride, silicon and carbon at room temperature, it gave a median 0.7 of the measured value, and 0.4 to 1.0 for eight in ten. It told them apart no better than one constant does. Hydrogenated silicon came out at a third of the measured value, and a bulk diamond-like carbon at under a tenth. Three carbon films read 0.8 to 1.5 at room temperature, and 0.4 to 0.9 at 100 K.", "cautions": ["Some of these results are doubtful; see the notes after them."], "at_300_k_w_per_m_k": 1.03, "along_x_y_and_z_at_300_k_w_per_m_k": [1.14, 0.985, 0.961], "by_temperature_w_per_m_k": {"100 K": 0.394, "150 K": 0.624, "200 K": 0.802, "250 K": 0.933, "300 K": 1.03, "400 K": 1.16, "500 K": 1.23, "600 K": 1.28}, "notes_on_the_results": {"cautions": ["In this cell, halving or doubling the Gaussian changes the value at 100 K by 18%."]}}, "run_times": ["r²SCAN+rVV10 relaxation, perturbation theory and Allen–Feldman sums in our DFT code (113 atoms): 586 s on 16 vCPUs (AMD EPYC)."]}